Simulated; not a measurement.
{"formula": "BaGa3Cr9O19", "space_group": "P6_3mc", "property": "relaxed structure and formation energy", "method": {"name": "r²SCAN+U (U = 1 eV on Cr)", "program": "dft", "known_error": "On oxides and halides with a U in our tests, it missed measured formation enthalpies by 0.03 eV per atom and volumes by 1% on average. Its competing phases and elements may have used any of our builds. Put on one zero, their energies agreed within 0.13 meV per atom in nine of ten, but about one magnetic run in fifty ended in another state."}, "notes": ["A learned potential took the relaxation's first steps, and DFT finished it. No distortion of lower symmetry was looked for, except any that an order of spins or orbitals brings, so the crystal may be unstable against one.", "The hull is built from a list of measured and predicted phases of these elements, in the same method. Most of those were relaxed by a learned potential and then loosely by DFT, which in a few left the potential's cell as it was.", "The energies of the metals with a U, and of O₂, F₂ and Cl₂, each have a shift that is fitted to measured formation enthalpies.", "A label such as Ga1 counts that element's sites, in the structure's order.", "The formation energy is relative to bcc Ba, α-Ga, Cr's fitted energy and O₂'s fitted energy.", "Our list of phases has no other structure of this formula, so none was compared.", "Its gap is called direct or indirect in the zone of the magnetic cell, which is twice as large as the crystal's primitive cell and folds its bands.", "In our tests on oxides, the gap in r²SCAN with a U missed measured ones by 0.5 eV on average, and was about as often too wide as too narrow.", "r²SCAN+U can choose the wrong magnetic order, or give one to a crystal that really has none."], "caution": "Some of these results are doubtful; see the notes after them.", "values": {"formation_energy_eV_per_atom": -2.414, "energy_above_hull_meV_per_atom": 0, "band_gap_eV": 2.26, "gap_is_direct": true, "least_direct_gap_eV": 2.26, "density_g_per_cm3": 5.54, "volume_Å3_per_atom": 10.48, "magnetic_order": "antiferromagnetic", "kind_of_order_is_decided_in_this_method": true, "net_moment_μB_per_formula_unit": 0.0, "dimensions_of_bonding": 3, "is_polar": true, "nearest_neighbours_Å": {"Ga–O": 1.84, "Cr–O": 1.91, "Ba–O": 2.81}, "neighbours": {"Ba": "12 O (3 at 2.81, 3 at 2.87 and 6 at 2.91 Å) [BaO₁₂ anticuboctahedron]", "Ga1": "5 O (3 at 1.84, 1 at 2.05 and 1 at 2.52 Å)", "Ga2 and Ga3": "4 O at 1.86 to 1.89 Å [GaO₄ tetrahedron]", "Cr1, Cr3, Cr4 and Cr5": "6 O at 1.91 to 2.06 Å [CrO₆ octahedron, angles 82 to 98°]", "Cr2": "6 O (3 at 1.97 and 3 at 2.04 Å) [CrO₆ octahedron, angles 81 to 97°]", "O1": "3 Cr at 1.99 Å and 1 Ga at 2.05 Å", "O2": "3 Cr at 1.95 Å and 1 Ga at 2.52 Å", "O3, O4, O5 and O6": "1 Ga at 1.86 to 1.89 Å and 3 Cr at 1.97 to 2.06 Å", "O7": "1 Ga at 1.84 Å, 2 Cr at 2.02 and 2.04 Å and 2 Ba at 2.91 Å", "O8 and O9": "3 Cr at 1.91 to 1.98 Å and 1 Ba at 2.81 to 2.87 Å"}, "shortest_distances_of_other_pairs_Å": {"Cr–Cr": 2.68, "Ba–Ga": 3.37, "Ga–Cr": 3.42, "Ga–Ga": 3.59, "Ba–Cr": 3.6}, "lowest_mixture_of_other_formulas": [{"formula": "Cr2O3", "space_group": "R-3c", "share_of_atoms": 0.703, "formation_energy_eV_per_atom": -2.375, "structure_is_from": "the Materials Project"}, {"formula": "Ba2Ga6O11", "space_group": "Pnnm", "share_of_atoms": 0.297, "formation_energy_eV_per_atom": -2.454, "structure_is_from": "the Materials Project"}], "energy_above_that_mixture_meV_per_atom": -16}, "structure": {"cell": {"a": 5.815, "c": 22.897}, "sites": [["Ba", "2b", "1/3", "2/3", 0.0006], ["Ga", "2a", 0, 0, 0.0114], ["Ga", "2b", "1/3", "2/3", 0.2803], ["Ga", "2b", "1/3", "2/3", 0.7249], ["Cr", "2a", 0, 0, 0.2522], ["Cr", "2b", "1/3", "2/3", 0.444], ["Cr", "2b", "1/3", "2/3", 0.5609], ["Cr", "6c", 0.1675, 0.8325, 0.8588], ["Cr", "6c", 0.1687, 0.8313, 0.146], ["O", "2a", 0, 0, 0.101], ["O", "2a", 0, 0, 0.4014], ["O", "2b", "1/3", "2/3", 0.1976], ["O", "2b", "1/3", "2/3", 0.8068], ["O", "6c", 0.1569, 0.8431, 0.7], ["O", "6c", 0.1569, 0.8431, 0.304], ["O", "6c", 0.1816, 0.8184, 0.5033], ["O", "6c", 0.4957, 0.5043, 0.1035], ["O", "6c", 0.4968, 0.5032, 0.9012]], "relaxed_in": "r²SCAN+U (U = 1 eV on Cr)", "before_relaxation": {"source": "a guess, made by putting other elements into another crystal's structure, and relaxing or resizing it with learned potentials", "space_group": "P6_3mc", "cell": {"a": 5.85, "c": 22.934}, "sites": [["Ba", "2b", "1/3", "2/3", 0], ["Ga", "2a", 0, 0, 0.0152], ["Ga", "2b", "1/3", "2/3", 0.2799], ["Ga", "2b", "1/3", "2/3", 0.725], ["Cr", "2a", 0, 0, 0.252], ["Cr", "2b", "1/3", "2/3", 0.4428], ["Cr", "2b", "1/3", "2/3", 0.5616], ["Cr", "6c", 0.1675, 0.8325, 0.8579], ["Cr", "6c", 0.1687, 0.8313, 0.1463], ["O", "2a", 0, 0, 0.1026], ["O", "2a", 0, 0, 0.3973], ["O", "2b", "1/3", "2/3", 0.1967], ["O", "2b", "1/3", "2/3", 0.8068], ["O", "6c", 0.1564, 0.8436, 0.7002], ["O", "6c", 0.1567, 0.8433, 0.3031], ["O", "6c", 0.1816, 0.8184, 0.5035], ["O", "6c", 0.4969, 0.5031, 0.1046], ["O", "6c", 0.4982, 0.5018, 0.8998]]}}, "notes_on_the_results": {"notes": ["Through its 12 O, Ba shares faces with 6 Cr, edges with 3 Ga and 6 Cr, and corners with 6 Ba. Through its 5 O, Ga1 shares edges with 3 Ba, and corners with 12 Cr. Through their 4 O, Ga2 and Ga3 each share corners with 12 Cr. Through its 6 O, Cr1 shares edges with 6 Cr, and corners with 6 Ga. Through their 6 O, Cr2 and Cr3 each share faces with 3 Ba and 1 Cr, and corners with 3 Ga and 6 Cr (Cr–O–Cr 128°). Through their 6 O, Cr4 and Cr5 each share edges with 1 Ba and 5 Cr, and corners with 4 Ga and 2 Cr (Cr–O–Cr 128°).", "The relaxed crystal is itself among the listed phases, one built by analogy with a form of SrGa₃Cr₉O₁₉.", "In its magnetic order, a distortion strains the crystal by up to 0.2% and shifts atoms by up to 0.02 Å, which is averaged out in the structure that is given.", "Occupations of the d shells' natural orbitals, out of 1 for each spin, with U = 1 eV on Cr: Cr1, majority 0.99, 0.98 × 2, 0.31, 0.30 and minority 0.24 × 2, 0.09 × 2, 0.08; Cr2, majority 0.98 × 2, 0.97, 0.30 × 2 and minority 0.23 × 2, 0.10, 0.09, 0.08; Cr3, majority 0.98 × 2, 0.97, 0.31, 0.30 and minority 0.24, 0.23, 0.10, 0.09, 0.08; Cr4, majority 0.98 × 3, 0.31, 0.30 and minority 0.24 × 2, 0.11, 0.09 × 2. Other sites are left out."]}, "run_times": {"relaxation_and_ground_state": ["The learned potential PET-OMat, first guess at the structure, which DFT may not use (64 atoms): 16 s on 4 vCPUs (AMD EPYC).", "r²SCAN+U single point, 89 runs (spin-polarised): from 10 s (64 atoms, 16 k-points, light settings) to 2.1 min (128 atoms, 30 k-points) on 16 vCPUs, summing to 45 min.", "r²SCAN+U single point (64 atoms, 16 k-points, light settings): 34 s on 4 vCPUs (Intel Xeon).", "r²SCAN+U relaxation, 4 runs (spin-polarised): from 37 s (64 atoms, 16 k-points, 6 steps) to 1.8 min (128 atoms, 8 k-points, 5 steps) on 16 vCPUs, summing to 4.1 min.", "r²SCAN+U single point with band energies, 2 runs (128 atoms, 30 k-points, spin-polarised): 2.7 min (bands at 11 k-points) and 6.1 min (bands at 34 k-points) on 16 vCPUs (AMD EPYC).", "Together these used 15 vCPU-hours."]}}